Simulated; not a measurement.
{"formula": "GdRe4Si2", "space_group": "Pnnm", "property": "Mössbauer parameters", "of": {"nucleus": "155Gd"}, "method": {"name": "r²SCAN", "program": "dft", "known_error": "In our tests its isomer shifts missed 17 measured ones by 0.02 mm/s on average, of a range of 0.7."}, "notes": ["The parameters are for atoms at rest. Velocities are for the γ ray of 86.5 keV. The coupling is eQVzz, for the ground level's tabulated quadrupole moment Q of +1270 mb (Stone, IAEA, INDC(NDS)-0833, 2021).", "The isomer shift is against a source in SmPd₃, from the density at the nucleus by a straight line that is fitted to the measured shifts of 17 sites. Thirteen of those sites are in closely related silicides, and none is in an oxide. In our tests on three metals, Vzz was 0.4 to 1.6 times the measured one.", "Spin–orbit coupling is left out, which can move the gradients at and beside Gd and Re. In our tests it moved some heavy elements' by next to nothing, and Bi's in Bi₂Se₃ by over half.", "The gradients are those of the magnetic state, whose order, uneven filling of the orbitals or slight distortion can give a site a gradient or an asymmetry that the structure's symmetry forbids.", "Where the asymmetry is near 1, the signs and Vzz's axis say little.", "The remaining notes are on the crystal's structure and ground state.", "r²SCAN can choose the wrong magnetic order in a metal."], "caution": "The crystal's structure or ground state is in some doubt; see the notes after the results.", "structure": {"cell": {"a": 7.13, "b": 7.614, "c": 4.144}, "sites": [["Gd", "2a", 0, 0, 0], ["Re", "4g", 0.1541, 0.3946, 0], ["Re", "4g", 0.4193, 0.1598, 0], ["Si", "4g", 0.2763, 0.6952, 0]], "relaxed_in": "r²SCAN", "starting_structure": "a calculated one from the Materials Project"}, "values": {"sites": {"Gd": {"isomer_shift_mm_per_s": 0.5, "quadrupole_coupling_mm_per_s": -2.19, "Vzz_1e21_V_per_m2": -4.97, "asymmetry": 0.96, "Vzz_axis": "towards a neighbouring Re"}}}, "ground_state": {"method": "r²SCAN", "program": "dft", "energy_above_hull_meV_per_atom": 0, "magnetic_order": "antiferromagnetic", "kind_of_order_is_decided_in_this_method": false}, "notes_on_the_results": {"notes": ["No hyperfine field is given, since in our tests at Eu and Gd its contact part was 3 to 8 times the whole measured field.", "The remaining notes are on the crystal's structure and ground state.", "The crystal's relaxation began in space group P4_2/mnm with 14 atoms in the primitive cell, and didn't keep that symmetry.", "The magnetic order is undecided, since the lowest states are too close to rank with confidence.", "The pattern of the opposed spins is in doubt, since the order that was lowest in rougher runs seems to lack a change of structure by which the ground state gained."]}, "run_times": {"this_property": ["r²SCAN single point with electric field gradients, 2 runs (28 atoms, spin-polarised): 64 s (120 k-points) and 80 s (240 k-points) on 16 vCPUs (AMD EPYC)."]}}